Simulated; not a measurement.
{"formula": "CdZn3O4", "space_group": "Pmn2_1", "property": "shifts of the vibrations at Γ with pressure", "method": {"name": "harmonic modes at Γ, from force constants by perturbation theory in r²SCAN, in cells with 2% less and more volume, with the shape and atoms relaxed", "program": "The DFT code, with our own scripts for the modes and their slopes", "known_error": "In our tests on 14 insulators without moments, half of 62 measured slopes, all under 10 cm⁻¹ per GPa, were met within 0.4, and nine in ten within 1.1."}, "notes": ["A Grüneisen parameter is −d ln ν/d ln V, and a slope is that times the frequency over the bulk modulus, both at zero pressure and 0 K.", "In our tests, two codes' Grüneisen parameters differed by up to 0.15 for lines above 170 cm⁻¹, and mostly by up to 0.4 for those from 90 to 150, and none under 90 was compared. For a line near 90 cm⁻¹ that pressure softens fast, they were −5.9 and −4.4.", "Polar modes are taken at their transverse frequencies.", "The remaining notes are on the crystal's structure and ground state.", "The gap of an oxide of Zn, Cd, In or tetravalent Sn in r²SCAN is often half the real one."], "caution": "The crystal's structure or ground state is in some doubt; see the notes after the results.", "values": {"highest_mode_slope_cm-1_per_GPa": 5.3, "highest_mode_gruneisen_parameter": 1.34, "least_gruneisen_parameter_of_modes_from_50_cm-1": -2.5, "modes": [{"frequency_cm-1": 67, "symmetry": "A2", "allowed_in": "Raman", "gruneisen_parameter": -2.5, "slope_cm-1_per_GPa": -1.2, "kinetic_energy_and_motion": "Cd 65%, Zn 24%"}, {"frequency_cm-1": 74, "symmetry": "A1", "allowed_in": "Raman and infrared", "gruneisen_parameter": -1.8, "slope_cm-1_per_GPa": -0.9, "kinetic_energy_and_motion": "Cd 61%, Zn 29%"}, {"frequency_cm-1": 85, "symmetry": "A2", "allowed_in": "Raman", "gruneisen_parameter": -2.0, "slope_cm-1_per_GPa": -1.2, "kinetic_energy_and_motion": "Zn 84%"}, {"frequency_cm-1": 89, "symmetry": "B2", "allowed_in": "Raman and infrared", "gruneisen_parameter": -0.1, "slope_cm-1_per_GPa": -0.1, "kinetic_energy_and_motion": "Cd 83%"}, {"frequency_cm-1": 102, "symmetry": "B1", "allowed_in": "Raman and infrared", "gruneisen_parameter": -1.3, "slope_cm-1_per_GPa": -0.9, "kinetic_energy_and_motion": "Zn 47%, Cd 42%"}, {"frequency_cm-1": 112, "symmetry": "A1", "allowed_in": "Raman and infrared", "gruneisen_parameter": -0.5, "slope_cm-1_per_GPa": -0.4, "kinetic_energy_and_motion": "Zn 71%, Cd 18%"}, {"frequency_cm-1": 113, "symmetry": "B2", "allowed_in": "Raman and infrared", "gruneisen_parameter": -0.6, "slope_cm-1_per_GPa": -0.5, "kinetic_energy_and_motion": "Zn 71%, Cd 18%"}, {"frequency_cm-1": 118, "symmetry": "A2", "allowed_in": "Raman", "gruneisen_parameter": -0.5, "slope_cm-1_per_GPa": -0.5, "kinetic_energy_and_motion": "Zn 88%"}, {"frequency_cm-1": 124, "symmetry": "B1", "allowed_in": "Raman and infrared", "gruneisen_parameter": -0.7, "slope_cm-1_per_GPa": -0.6, "kinetic_energy_and_motion": "Zn 86%"}, {"frequency_cm-1": 128, "symmetry": "A1", "allowed_in": "Raman and infrared", "gruneisen_parameter": 0.3, "slope_cm-1_per_GPa": 0.2, "kinetic_energy_and_motion": "Cd 62%, Zn 32%"}, {"frequency_cm-1": 140, "symmetry": "B2", "allowed_in": "Raman and infrared", "gruneisen_parameter": 0.1, "slope_cm-1_per_GPa": 0.1, "kinetic_energy_and_motion": "Zn 54%, Cd 39%"}, {"frequency_cm-1": 154, "symmetry": "A2", "allowed_in": "Raman", "gruneisen_parameter": -0.3, "slope_cm-1_per_GPa": -0.3, "kinetic_energy_and_motion": "Zn 86%"}, {"frequency_cm-1": 158, "symmetry": "B1", "allowed_in": "Raman and infrared", "gruneisen_parameter": -0.2, "slope_cm-1_per_GPa": -0.3, "kinetic_energy_and_motion": "Zn 89%"}, {"frequency_cm-1": 161, "symmetry": "A1", "allowed_in": "Raman and infrared", "gruneisen_parameter": -0.1, "slope_cm-1_per_GPa": -0.1, "kinetic_energy_and_motion": "Zn 90%"}, {"frequency_cm-1": 200, "symmetry": "A2", "allowed_in": "Raman", "gruneisen_parameter": 1.01, "slope_cm-1_per_GPa": 1.5, "kinetic_energy_and_motion": "Zn 75%, Cd 19%"}, {"frequency_cm-1": 207, "symmetry": "B2", "allowed_in": "Raman and infrared", "gruneisen_parameter": 1.18, "slope_cm-1_per_GPa": 1.8, "kinetic_energy_and_motion": "Zn 90%"}, {"frequency_cm-1": 216, "symmetry": "B2", "allowed_in": "Raman and infrared", "gruneisen_parameter": 0.87, "slope_cm-1_per_GPa": 1.4, "kinetic_energy_and_motion": "Zn 87%"}, {"frequency_cm-1": 225, "symmetry": "A1", "allowed_in": "Raman and infrared", "gruneisen_parameter": 1.42, "slope_cm-1_per_GPa": 2.3, "kinetic_energy_and_motion": "Zn 94%"}, {"frequency_cm-1": 229, "symmetry": "B1", "allowed_in": "Raman and infrared", "gruneisen_parameter": 1.21, "slope_cm-1_per_GPa": 2.0, "kinetic_energy_and_motion": "Zn 84%"}, {"frequency_cm-1": 240, "symmetry": "A1", "allowed_in": "Raman and infrared", "gruneisen_parameter": 1.3, "slope_cm-1_per_GPa": 2.3, "kinetic_energy_and_motion": "Zn 88%"}, {"frequency_cm-1": 248, "symmetry": "B2", "allowed_in": "Raman and infrared", "gruneisen_parameter": 0.98, "slope_cm-1_per_GPa": 1.8, "kinetic_energy_and_motion": "Zn 90%"}, {"frequency_cm-1": 350, "symmetry": "A1", "allowed_in": "Raman and infrared", "gruneisen_parameter": 1.77, "slope_cm-1_per_GPa": 4.5, "kinetic_energy_and_motion": "O 85%"}, {"frequency_cm-1": 371, "symmetry": "B2", "allowed_in": "Raman and infrared", "gruneisen_parameter": 1.6, "slope_cm-1_per_GPa": 4.3, "kinetic_energy_and_motion": "O 92%"}, {"frequency_cm-1": 378, "symmetry": "B1", "allowed_in": "Raman and infrared", "gruneisen_parameter": 1.99, "slope_cm-1_per_GPa": 5.5, "kinetic_energy_and_motion": "O 82%, Zn 15%; stretches Zn–O"}, {"frequency_cm-1": 380, "symmetry": "B2", "allowed_in": "Raman and infrared", "gruneisen_parameter": 1.89, "slope_cm-1_per_GPa": 5.2, "kinetic_energy_and_motion": "O 84%; stretches Zn–O"}, {"frequency_cm-1": 397, "symmetry": "A2", "allowed_in": "Raman", "gruneisen_parameter": 1.63, "slope_cm-1_per_GPa": 4.7, "kinetic_energy_and_motion": "O 89%"}, {"frequency_cm-1": 403, "symmetry": "A1", "allowed_in": "Raman and infrared", "gruneisen_parameter": 1.67, "slope_cm-1_per_GPa": 4.9, "kinetic_energy_and_motion": "O 89%"}, {"frequency_cm-1": 409, "symmetry": "A2", "allowed_in": "Raman", "gruneisen_parameter": 2.29, "slope_cm-1_per_GPa": 6.8, "kinetic_energy_and_motion": "O 86%; stretches Zn–O"}, {"frequency_cm-1": 426, "symmetry": "B2", "allowed_in": "Raman and infrared", "gruneisen_parameter": 1.9, "slope_cm-1_per_GPa": 5.9, "kinetic_energy_and_motion": "O 89%; stretches Zn–O"}, {"frequency_cm-1": 433, "symmetry": "B1", "allowed_in": "Raman and infrared", "gruneisen_parameter": 1.8, "slope_cm-1_per_GPa": 5.7, "kinetic_energy_and_motion": "O 89%; stretches Zn–O"}, {"frequency_cm-1": 436, "symmetry": "A1", "allowed_in": "Raman and infrared", "gruneisen_parameter": 1.55, "slope_cm-1_per_GPa": 4.9, "kinetic_energy_and_motion": "O 94%; stretches Zn–O"}, {"frequency_cm-1": 443, "symmetry": "A1", "allowed_in": "Raman and infrared", "gruneisen_parameter": 2.05, "slope_cm-1_per_GPa": 6.6, "kinetic_energy_and_motion": "O 90%; stretches Zn–O"}, {"frequency_cm-1": 450, "symmetry": "A2", "allowed_in": "Raman", "gruneisen_parameter": 1.92, "slope_cm-1_per_GPa": 6.3, "kinetic_energy_and_motion": "O 88%; stretches Zn–O"}, {"frequency_cm-1": 451, "symmetry": "B1", "allowed_in": "Raman and infrared", "gruneisen_parameter": 1.91, "slope_cm-1_per_GPa": 6.2, "kinetic_energy_and_motion": "O 91%; stretches Zn–O"}, {"frequency_cm-1": 466, "symmetry": "B2", "allowed_in": "Raman and infrared", "gruneisen_parameter": 1.55, "slope_cm-1_per_GPa": 5.2, "kinetic_energy_and_motion": "O 93%; stretches Zn–O"}, {"frequency_cm-1": 488, "symmetry": "A2", "allowed_in": "Raman", "gruneisen_parameter": 1.72, "slope_cm-1_per_GPa": 6.1, "kinetic_energy_and_motion": "O 92%; stretches Zn–O"}, {"frequency_cm-1": 488, "symmetry": "A1", "allowed_in": "Raman and infrared", "gruneisen_parameter": 1.54, "slope_cm-1_per_GPa": 5.5, "kinetic_energy_and_motion": "O 94%; stretches Zn–O"}, {"frequency_cm-1": 496, "symmetry": "B1", "allowed_in": "Raman and infrared", "gruneisen_parameter": 1.75, "slope_cm-1_per_GPa": 6.3, "kinetic_energy_and_motion": "O 93%; stretches Zn–O"}, {"frequency_cm-1": 501, "symmetry": "A1", "allowed_in": "Raman and infrared", "gruneisen_parameter": 1.49, "slope_cm-1_per_GPa": 5.4, "kinetic_energy_and_motion": "O 95%; stretches Zn–O"}, {"frequency_cm-1": 508, "symmetry": "B2", "allowed_in": "Raman and infrared", "gruneisen_parameter": 1.49, "slope_cm-1_per_GPa": 5.5, "kinetic_energy_and_motion": "O 96%; stretches Zn–O"}, {"frequency_cm-1": 513, "symmetry": "B1", "allowed_in": "Raman and infrared", "gruneisen_parameter": 1.47, "slope_cm-1_per_GPa": 5.5, "kinetic_energy_and_motion": "O 100%; stretches Zn–O"}, {"frequency_cm-1": 520, "symmetry": "A2", "allowed_in": "Raman", "gruneisen_parameter": 1.49, "slope_cm-1_per_GPa": 5.6, "kinetic_energy_and_motion": "O 95%; stretches Zn–O"}, {"frequency_cm-1": 532, "symmetry": "B2", "allowed_in": "Raman and infrared", "gruneisen_parameter": 1.4, "slope_cm-1_per_GPa": 5.4, "kinetic_energy_and_motion": "O 96%; stretches Zn–O"}, {"frequency_cm-1": 537, "symmetry": "A1", "allowed_in": "Raman and infrared", "gruneisen_parameter": 1.38, "slope_cm-1_per_GPa": 5.4, "kinetic_energy_and_motion": "O 99%; stretches Zn–O"}, {"frequency_cm-1": 547, "symmetry": "B2", "allowed_in": "Raman and infrared", "gruneisen_parameter": 1.34, "slope_cm-1_per_GPa": 5.3, "kinetic_energy_and_motion": "O 96%; stretches Zn–O"}], "bulk_modulus_GPa": 138, "percent_change_of_axes_for_1_percent_of_volume": {"a": 0.32, "b": 0.33, "c": 0.35}}, "structure": {"cell": {"a": 6.657, "b": 5.757, "c": 5.338}, "sites": [["Cd", "2a", 0, 0.1637, 0], ["Zn", "2a", 0, 0.8226, 0.4986], ["Zn", "4b", 0.2486, 0.3361, 0.5005], ["O", "2a", 0, 0.1585, 0.583], ["O", "2a", 0, 0.8025, 0.129], ["O", "4b", 0.2325, 0.6545, 0.6319]], "relaxed_in": "r²SCAN", "starting_structure": "a calculated one from the Alexandria database"}, "ground_state": {"method": "r²SCAN", "program": "dft", "energy_above_hull_meV_per_atom": 25, "magnetic_order": "none"}, "notes_on_the_results": {"notes": ["A separate calculation of its harmonic spectrum, by frozen waves, found no imaginary mode at its own wavevectors.", "The remaining notes are on the crystal's structure and ground state.", "Learned potentials relaxed some other structures of this formula and put them higher, and DFT didn't calculate them, so one may still be lower."]}, "run_times": {"this_property": ["r²SCAN relaxation in a fixed cell, 6 runs (16 atoms, 200 k-points): from 11 s (1 step) to 22 s (4 steps) on 16 vCPUs (AMD EPYC), summing to 1.8 min.", "r²SCAN DFPT Γ-point phonons with their ground state, 3 runs (16 atoms, 200 k-points): 2.7 to 4.5 min each on 16 vCPUs (Intel Xeon), summing to 10 min.", "Together these used 3.2 vCPU-hours."]}}